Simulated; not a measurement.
{"formula": "C15H20Cl2SiZr", "space_group": "P-1", "property": "effective masses", "method": {"name": "r²SCAN+rVV10 without spin–orbit coupling or phonons, as the bare bands' conductivity masses, averaged over each edge's carriers at 300 K", "program": "The DFT code and BoltzTraP2 26.3.1"}, "notes": ["A carrier's mass is the harmonic mean over directions.", "The distance to the next band is the least at one k-point, among the states within 0.1 eV of the edge.", "A density-of-states mass gives the effective density of states at 300 K, and can lie under the conductivity mass where a band isn't parabolic.", "Values are capped at 50 mₑ. A heavier mass is only rough, and the interpolation's noise can make it far too light.", "Coordinates of k are in the reciprocal axes of the conventional cell.", "The remaining notes are on the crystal's structure and ground state.", "In a crystal of molecules, the gap in r²SCAN+rVV10 was typically 35 to 45% narrower than by G₀W₀ in our tests."], "values": {"electron_mass_mₑ": 24, "electron_masses_by_direction_mₑ": {"at 23° from a": 16, "at 16° from [1−1−1]": 30, "at 17° from [01−1]": 35}, "electron_density_of_states_mass_mₑ": 11, "effective_density_of_conduction_states_at_300_K_per_cm3": 8.9e+20, "conduction_bottom_at": "Γ", "distance_to_the_next_conduction_band_eV": 0.01, "hole_mass_mₑ": 28, "hole_masses_by_direction_mₑ": {"along [1−10]": 10, "at 8° from [101]": "over 50", "at 12° from [11−1]": "over 50"}, "hole_density_of_states_mass_mₑ": 14, "effective_density_of_valence_states_at_300_K_per_cm3": 1.3e+21, "valence_top_at": "zone-boundary point k = (0.5, 0, 0.5)", "distance_to_the_next_valence_band_eV": 0.0}, "structure": {"cell": {"a": 7.726, "b": 9.766, "c": 12.232, "alpha": 73.42, "beta": 77.12, "gamma": 67.69}, "sites": [["Zr", "2i", 0.1575, 0.0292, 0.2489], ["Si", "2i", 0.251, 0.3336, 0.2536], ["C", "2i", 0.0056, 0.2853, 0.1289], ["C", "2i", 0.0327, 0.3086, 0.2328], ["C", "2i", 0.089, 0.7534, 0.6781], ["C", "2i", 0.1339, 0.7846, 0.8467], ["C", "2i", 0.1592, 0.2818, 0.8116], ["C", "2i", 0.1928, 0.8075, 0.7275], ["C", "2i", 0.2243, 0.4108, 0.381], ["C", "2i", 0.3563, 0.0193, 0.3858], ["C", "2i", 0.3703, 0.2456, 0.8116], ["C", "2i", 0.3512, 0.4348, 0.1161], ["C", "2i", 0.389, 0.1257, 0.2828], ["C", "2i", 0.4254, 0.3868, 0.7575], ["C", "2i", 0.4373, 0.8713, 0.364], ["C", "2i", 0.4814, 0.1179, 0.7522], ["C", "2i", 0.4849, 0.0391, 0.1978], ["H", "2i", 0.077, 0.3754, 0.8542], ["H", "2i", 0.0988, 0.7596, 0.5873], ["H", "2i", 0.0819, 0.3129, 0.0448], ["H", "2i", 0.1258, 0.3167, 0.7234], ["H", "2i", 0.1806, 0.8189, 0.9083], ["H", "2i", 0.1151, 0.1838, 0.8553], ["H", "2i", 0.1401, 0.5313, 0.3682], ["H", "2i", 0.1587, 0.3494, 0.4577], ["H", "2i", 0.2946, 0.862, 0.6817], ["H", "2i", 0.2726, 0.5567, 0.0988], ["H", "2i", 0.2802, 0.0472, 0.4667], ["H", "2i", 0.3637, 0.3981, 0.3975], ["H", "2i", 0.346, 0.4754, 0.8052], ["H", "2i", 0.3918, 0.4333, 0.6691], ["H", "2i", 0.3495, 0.3917, 0.0432], ["H", "2i", 0.3998, 0.2055, 0.9012], ["H", "2i", 0.4335, 0.7679, 0.4256], ["H", "2i", 0.4241, 0.6379, 0.2436], ["H", "2i", 0.4733, 0.9161, 0.8918], ["H", "2i", 0.4976, 0.4199, 0.1188], ["Cl", "2i", 0.0261, 0.8422, 0.3806], ["Cl", "2i", 0.2184, 0.9311, 0.077]], "relaxed_in": "r²SCAN+rVV10", "starting_structure": "a measured one from the Crystallography Open Database"}, "ground_state": {"method": "r²SCAN+rVV10", "program": "dft", "energy_above_hull_meV_per_atom": 93, "magnetic_order": "none"}, "notes_on_the_results": {"notes": ["Holes, whose edge lies at the zone-boundary point k = (0.5, 0, 0.5): 10.4 mₑ along [1−10], 130 at 8° from [101] and 250 at 12° from [11−1], with a harmonic mean of 27.8. Their density-of-states mass, with all bands and valleys, is 13.7 mₑ. At the edge's own wavevector, the next band lies 0.03 eV lower. Among the states within 0.1 eV of the edge, that vertical distance falls to zero."], "on_the_method": {"known_error": "We have no test on crystals of molecules or on bands as narrow as its electrons' and holes', whose masses depend strongly on the functional, and whose real carriers often hop as small polarons."}}, "run_times": {"this_property": ["r²SCAN+rVV10 single point with band energies, 4 runs (78 atoms, 12 k-points): from 25 s (bands at 42 k-points) to 2.1 min (bands at 320 k-points) on 16 vCPUs (Intel Xeon), summing to 5.9 min.", "BoltzTraP2, band interpolation and Boltzmann transport (78 atoms, 5 bands, 98 irreducible k-points): 2 s on 4 vCPUs (AMD EPYC).", "Together these used 95 vCPU-minutes."]}}